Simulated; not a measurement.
{"formula": "NiPO4", "space_group": "P2_1/c", "property": "refractive index and optical absorption", "method": {"name": "r²SCAN+U by independent particles, moved to HSE06's gap, without excitons, local fields, phonons or spin–orbit coupling", "program": "dft", "known_error": "We have no test on magnets, and in our tests on 54 other crystals with direct gaps over 1.2 eV, it missed the refractive index measured below the gap by 3% on average."}, "notes": ["In a magnet one shift for all transitions is crude, and those within an ion's own shell, which colour many such crystals, are missing.", "The onsets share the error of HSE06's gap. In our tests on 44 magnetic insulators of 3d metals, HSE06 missed the measured gap, mostly an edge of absorption, by 0.7 eV on average, and was usually too wide.", "The remaining notes are on the crystal's structure and ground state.", "In our tests on oxides, the gap in r²SCAN with a U missed measured ones by 0.5 eV on average, and was about as often too wide as too narrow.", "r²SCAN+U can choose the wrong magnetic order, or give one to a crystal that really has none."], "caution": "The crystal's structure or ground state is in some doubt; see the notes after the results.", "values": {"refractive_index_at_long_wavelengths": 1.81, "electronic_permittivity": 3.28, "refractive_index_at_589_nm": 1.94, "refractive_index_at_589_nm_by_polarisation": {"along c": 1.9, "perpendicular to the bc plane": 1.94, "along b": 1.99}, "birefringence_at_long_wavelengths": 0.062, "birefringence_at_589_nm": 0.095, "abbe_number": 6.6, "onset_of_direct_absorption_at_1_per_μm_eV": 3.08, "onset_above_band_gap_eV": 0.05, "onset_of_direct_absorption_at_10_per_μm_eV": 3.17, "direct_absorption_at_589_nm_per_μm": 0, "efficiency_of_an_ideal_solar_cell_0.5_μm_thick_by_direct_absorption_percent": 3.7}, "structure": {"cell": {"a": 4.985, "b": 9.984, "c": 8.689, "beta": 122.1}, "sites": [["Ni", "4e", 0.1673, 0.1722, 0.4654], ["P", "4e", 0.1275, 0.6012, 0.8031], ["O", "4e", 0.1275, 0.6506, 0.9706], ["O", "4e", 0.092, 0.0523, 0.2866], ["O", "4e", 0.1451, 0.1592, 0.8761], ["O", "4e", 0.4438, 0.645, 0.8266]], "relaxed_in": "r²SCAN+U (U = 2.4 eV on Ni)", "starting_structure": "a calculated one from the Alexandria database"}, "ground_state": {"method": "r²SCAN+U", "program": "dft", "energy_above_hull_meV_per_atom": 207, "magnetic_order": "antiferromagnetic"}, "notes_on_the_results": {"notes": ["Every transition is moved up by 1.31 eV, which makes the least direct gap 3.05 eV, as in HSE06. The band gap in HSE06 is 3.03 eV, and without phonons nothing is absorbed between the two.", "The transition across r²SCAN+U's least direct gap, at Γ, is forbidden or nearly so: its Kane energy 2|p|²/m is under 0.01 eV. No transition at that point up to 3.0 eV higher has a mean Kane energy of 1 eV.", "The polarisations' onsets lie close together: their spread, from where one reaches 1 per μm to where all do, is 0.05 eV.", "Up to 10 eV, the mean ε₂, smoothed by 0.1 eV, has peaks of 4.9 at 3.8 eV, 1.9 at 5.0 eV and 0.99 at 9.1 eV.", "Sunlight (AM1.5G) offers 1.7 mA/cm² above the band gap of 3.03 eV, of which a film 500 nm thick on a mirror, with no reflection at its front, absorbs 1.5. With only the radiative loss of a perfect absorber with that gap, a film's efficiency would be 3.7%.", "The remaining notes are on the crystal's structure and ground state.", "Another structure of this formula, one from the Materials Project in space group P2_1/m, lies 83 meV per atom below the crystal."]}, "run_times": {"this_property": ["HSE06 single point with band energies (24 atoms, 24 k-points, bands at 5 k-points, spin-polarised): 5.0 min on 16 vCPUs (Intel Xeon).", "r²SCAN+U single point with independent-particle optics (24 atoms, 108 k-points, 191 bands, k·p interpolation between the k-points, spin-polarised): 2.0 min on 16 vCPUs (AMD EPYC).", "r²SCAN+U single point with independent-particle optics (24 atoms, 108 k-points, 1 k-point for the optics, 56 empty bands, spin-polarised): 83 s on 16 vCPUs (AMD EPYC).", "Together these used 2.3 vCPU-hours."]}}